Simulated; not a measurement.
{"material": "Au(111) on TeO₂(101) (paratellurite structure)", "family": "metal films on oxides and halides", "design": {"metal": "Au(111)", "substrate": "TeO2(101)"}, "interface": "Au(111) on TeO₂(101) (paratellurite structure)", "metal_structure": "fcc", "model": "A clean film on a clean face, at 0 K. It is strained to a common cell with at least six of its atoms to a layer, and never to a smaller one or a multiple of that, even where the two lattices match, so it usually meets the face at many different sites. The work of adhesion is the work to part them, or twice the metal's surface energy if that is less. The contact angle follows from it by the Young–Dupré equation.", "method": "r²SCAN+rVV10 with PAW at 450 eV, in the DFT code. The learned potential PET-MAD searched for the face's reconstruction and the film's placing, and DFT relaxed the lowest that it found, with the ceramic's lower half held and the film's outer layers rigid. There is no dipole correction. Each material's crystal and surface energy, and an insulator's band edges, were calculated once beforehand, and aren't among this design's timed runs.", "check_against_measurements": {"summary": "The work of adhesion was compared with published wetting, mostly read at second hand (Harding 1970, Ogino 1973, Li 1992, Gladkikh 2015, and others). Nearly all is of liquid drops, whose works were divided by 0.78, the median ratio of the liquids' measured tensions to the calculated surface energies. On 46 pairs, changes were 0.73 J/m² off, against 0.84 for predicting none, but changes of substrate alone were no better than predicting none, and Fe, Co and Ni on silica came out about 1 J/m² too low. So the least change is supported only for a change of metal. A single contact angle, fitted to all pairs, does better, at 0.60. Pairs that reacted in the laboratory were left out, though some are allowed here, such as Ti on MgO. The angle was not scored, and the height and the barrier are unchecked. Three pairs that were found later, on Y₂O₃ and BaTiO₃, were missed by 0.4 to 0.6 J/m², and leave those figures nearly as they are. Only 16 of the listed crystals were compared, so the rest are unchecked, as are films of Sb, Bi and compounds.", "properties": {"work of adhesion": {"bar": "missed, with an error in a change of 0.73 J/m² where at most 0.45 was allowed, and 73% of signs right where 80% were needed", "least_change_taken_as_resolved": "0.8 J/m²"}}, "failed": {"a work of adhesion's change between two substrates": "an error in a change of 0.68 J/m², against a bar of 0.45 and 0.60 for predicting no change"}}, "work_of_adhesion_J_per_m2": 0.54, "work_to_part_J_per_m2": 0.54, "work_to_part_before_sides_relax_J_per_m2": 0.57, "work_to_part_by_PET_MAD_J_per_m2": 0.17, "given_back_as_sides_relax_J_per_m2": {"film": 0.01, "ceramic": 0.02}, "contact_angle_degrees": 124, "metal_surface_energy_J_per_m2": 1.22, "ceramic_surface_energy_mean_of_both_faces_J_per_m2": 0.53, "first_layer_above_highest_ceramic_atom_angstrom": 2.56, "first_layer_to_nearest_ceramic_atom": {"Au–Te": {"least_angstrom": 2.97, "mean_angstrom": 3.53, "film_atoms": 6, "film_atoms_near_the_least": 2, "near_means_within_angstrom": 0.35}, "Au–O": {"least_angstrom": 2.63, "mean_angstrom": 3.25, "film_atoms": 6, "film_atoms_near_the_least": 2, "near_means_within_angstrom": 0.35}}, "in_the_top_angstrom_of_a_cell_of_the_bare_face": "3 O and 2 Te", "area_angstrom2": 43.1, "film_principal_strains": [0.0356, -0.0466], "angle_as_laid_between_film_shortest_in_plane_bond_and_face_shortest_repeat_degrees": 32.1, "k_mesh": [5, 3, 1], "electron_barrier_with_HSE06_edges_eV": 1.82, "ceramic_HSE06_gap_on_its_mesh_eV": 4.25, "barrier_range_over_the_middle_atoms_eV": 0.21, "barrier_definition": "The bulk's HSE06 conduction edge, lined up on the electrostatic potential at the slab's middle atoms, less the slab's r²SCAN+rVV10 Fermi level. The range is the span of those atoms' line-ups. That span is between single sites of a thin, relaxed slab, and isn't the mean's error. In 173 test designs the innermost atoms alone moved the mean by at most about 0.25 eV.", "bulk_HSE06_and_r2SCAN_edges_seconds_on_16_CPUs": 32, "crystals": ["TeO₂ is indexed in P41212, with a = 4.788 Å, c = 7.630 Å, as DFT relaxed it. It started from the Crystallography Open Database's entry 1530871, which PET-MAD relaxed first."], "structure_relaxed_by_PET_MAD": {"cell_angstrom": [[0.0, 4.788, 0.0], [-9.008, 0.0, 0.0], [0.0, 0.0, 31.758]], "elements": ["Te", "O", "O", "O", "Te", "O", "O", "Te", "O", "O", "O", "Te", "Te", "O", "O", "O", "Te", "O", "O", "Te", "O", "O", "O", "Te", "Te", "O", "O", "O", "Te", "O", "O", "Te", "O", "O", "O", "Te", "Au", "Au", "Au", "Au", "Au", "Au", "Au", "Au", "Au", "Au", "Au", "Au", "Au", "Au", "Au", "Au", "Au", "Au", "Au", "Au", "Au", "Au", "Au", "Au"], "positions_angstrom": [[-6.805, 0.039, 5.586], [-8.862, 4.063, 5.708], [-5.053, 0.873, 5.5], [-2.329, 0.701, 5.995], [-3.59, 2.063, 6.303], [-7.541, 1.398, 6.652], [-6.134, 3.712, 7.036], [-0.887, 4.584, 7.188], [-2.133, 3.184, 7.422], [-8.699, 3.139, 8.345], [-4.24, 1.671, 8.042], [-6.954, 2.504, 8.329], [-3.885, 0.102, 9.475], [-6.538, 4.107, 9.624], [-2.103, 0.656, 9.65], [-8.51, 1.106, 10.205], [-0.969, 2.279, 10.493], [-4.771, 1.241, 10.691], [-3.413, 3.667, 11.177], [-7.196, 4.658, 11.343], [-8.676, 3.498, 11.625], [-6.085, 3.047, 12.175], [-1.64, 1.704, 12.186], [-4.29, 2.49, 12.366], [-1.228, 0.102, 13.528], [-3.955, 4.002, 13.848], [-8.478, 0.747, 13.534], [-6.006, 0.82, 14.44], [-7.303, 2.189, 14.693], [-2.072, 1.3, 14.8], [-0.626, 3.733, 15.174], [-4.598, 4.488, 15.576], [-5.903, 3.158, 15.933], [-3.152, 3.243, 16.425], [-8.282, 1.621, 16.202], [-1.375, 2.406, 16.323], [-6.501, 8.15, 18.953], [-5.015, 5.754, 18.981], [-9.467, 8.186, 18.962], [-7.963, 5.762, 18.951], [-12.55, 8.148, 19.043], [-11.016, 5.737, 19.022], [-6.493, 4.983, 21.45], [-4.988, 7.377, 21.458], [-9.475, 4.986, 21.449], [-7.986, 7.376, 21.436], [-12.491, 4.984, 21.465], [-10.978, 7.38, 21.45], [-6.476, 6.587, 23.891], [-4.975, 4.193, 23.891], [-9.479, 6.587, 23.891], [-7.978, 4.193, 23.891], [-12.482, 6.587, 23.891], [-10.98, 4.193, 23.891], [-6.476, 8.183, 26.258], [-4.975, 5.789, 26.258], [-9.479, 8.183, 26.258], [-7.978, 5.789, 26.258], [-12.482, 8.183, 26.258], [-10.98, 5.789, 26.258]]}, "structure_relaxed_by_DFT": {"cell_angstrom": [[0.0, 4.788, 0.0], [-9.008, 0.0, 0.0], [0.0, 0.0, 31.758]], "elements": ["Te", "O", "O", "O", "Te", "O", "O", "Te", "O", "O", "O", "Te", "Te", "O", "O", "O", "Te", "O", "O", "Te", "O", "O", "O", "Te", "Te", "O", "O", "O", "Te", "O", "O", "Te", "O", "O", "O", "Te", "Au", "Au", "Au", "Au", "Au", "Au", "Au", "Au", "Au", "Au", "Au", "Au", "Au", "Au", "Au", "Au", "Au", "Au", "Au", "Au", "Au", "Au", "Au", "Au"], "positions_angstrom": [[-6.805, 0.039, 5.586], [-8.862, 4.063, 5.708], [-5.053, 0.873, 5.5], [-2.329, 0.701, 5.995], [-3.59, 2.063, 6.303], [-7.541, 1.398, 6.652], [-6.134, 3.712, 7.036], [-0.887, 4.584, 7.188], [-2.133, 3.184, 7.422], [-8.699, 3.139, 8.345], [-4.24, 1.671, 8.042], [-6.954, 2.504, 8.329], [-3.885, 0.102, 9.475], [-6.538, 4.107, 9.624], [-2.103, 0.656, 9.65], [-8.51, 1.106, 10.205], [-0.969, 2.279, 10.493], [-4.771, 1.241, 10.691], [-3.43, 3.665, 11.176], [-7.2, 4.654, 11.334], [-8.68, 3.502, 11.61], [-6.096, 3.038, 12.176], [-1.627, 1.701, 12.181], [-4.305, 2.488, 12.351], [-1.238, 0.102, 13.497], [-3.988, 4.001, 13.842], [-8.49, 0.728, 13.537], [-6.012, 0.844, 14.443], [-7.321, 2.189, 14.684], [-2.083, 1.287, 14.766], [-0.685, 3.738, 15.167], [-4.622, 4.48, 15.562], [-5.939, 3.174, 15.914], [-3.198, 3.183, 16.379], [-8.291, 1.624, 16.182], [-1.413, 2.398, 16.277], [-6.504, 8.077, 18.899], [-5.024, 5.671, 18.918], [-9.476, 8.11, 18.936], [-7.972, 5.693, 18.895], [-12.555, 8.062, 18.98], [-11.012, 5.66, 19.0], [-6.502, 4.962, 21.335], [-5.003, 7.361, 21.341], [-9.475, 4.976, 21.349], [-7.991, 7.355, 21.326], [-12.511, 4.968, 21.356], [-10.993, 7.371, 21.348], [-6.483, 6.634, 23.717], [-4.982, 4.24, 23.717], [-9.485, 6.634, 23.717], [-7.984, 4.24, 23.717], [-12.488, 6.634, 23.717], [-10.987, 4.24, 23.717], [-6.483, 8.23, 26.084], [-4.982, 5.836, 26.084], [-9.485, 8.23, 26.084], [-7.984, 5.836, 26.084], [-12.488, 8.23, 26.084], [-10.987, 5.836, 26.084]]}, "run_times": ["search of a film's placings with PET-MAD (60 atoms): 51 s on 16 vCPUs (AMD EPYC).", "r²SCAN+rVV10 relaxation of a slab, 5 runs (24 to 60 atoms): 32 to 100 s each on 16 vCPUs (AMD EPYC, Intel Xeon).", "r²SCAN+rVV10 levels of a slab (60 atoms): 40 s on 16 vCPUs (Intel Xeon)."]}